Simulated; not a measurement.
{"formula": "SnBiP", "space_group": "C2/m", "property": "relaxed structure and formation energy", "method": {"name": "r²SCAN+rVV10", "program": "dft"}, "notes": ["A learned potential took the relaxation's first steps, and DFT finished it. No distortion of lower symmetry was looked for, except any that an order of spins or orbitals brings, so the crystal may be unstable against one.", "The values with spin–orbit coupling rest on a further run, with no atom moved. All the others leave it out.", "The hull is built from a list of measured and predicted phases of these elements, in the same method. Most of those were relaxed by a learned potential and then loosely by DFT, which in a few left the potential's cell as it was.", "Without spin–orbit coupling, which lowers free atoms of Tl, Pb, Bi and Po, the cohesive energy is too high.", "The states at the Fermi level are averaged over about 0.1 eV.", "Our list of phases has no other structure of this formula, so none was compared."], "structure": {"cell": {"a": 5.005, "b": 20.691, "c": 3.253, "beta": 106.95}, "sites": [["Sn", "4g", 0, 0.1042, 0], ["Bi", "4h", 0, 0.2991, 0.5], ["P", "4i", 0.3493, 0, 0.1825]], "relaxed_in": "r²SCAN+rVV10", "before_relaxation": {"source": "a calculated one from the Alexandria database", "space_group": "P-1", "cell": {"a": 3.27, "b": 5.03, "c": 10.87, "alpha": 77.28, "beta": 87.15, "gamma": 73.9}, "sites": [["Sn", "2i", 0.0086, 0.3973, 0.2066], ["Bi", "2i", 0.4931, 0.7972, 0.4051], ["P", "2i", 0.1856, 0.1514, 0.9995]]}}, "values": {"formation_energy_eV_per_atom": 0.055, "energy_above_hull_meV_per_atom": 98, "cohesive_energy_eV_per_atom": 3.13, "band_gap_eV": 0.0, "states_at_fermi_level_per_eV_per_atom": 0.41, "unenhanced_sommerfeld_coefficient_mJ_per_K2_per_mol_of_atoms": 0.96, "density_g_per_cm3": 7.39, "volume_Å3_per_atom": 26.85, "magnetic_order": "none", "formation_energy_with_spin_orbit_eV_per_atom": 0.048, "band_gap_with_spin_orbit_eV": 0.0, "states_at_fermi_level_with_spin_orbit_per_eV_per_atom": 0.38, "dimensions_of_bonding": 3, "is_polar": false, "nearest_neighbours_Å": {"P–P": 2.17, "Sn–P": 2.73, "Bi–Bi": 3.22}, "neighbours": {"Sn": "2 P at 2.73 Å (76° apart), 2 Bi at 3.25 Å and 2 Sn at 3.25 Å", "Bi": "4 Bi (2 at 3.22 and 2 at 3.25 Å) and 2 Sn at 3.25 Å", "P": "2 P at 2.17 Å (97° apart) and 2 Sn at 2.73 Å"}, "lowest_mixture_of_other_formulas": [{"formula": "SnP", "space_group": "P-3", "share_of_atoms": 0.667, "formation_energy_eV_per_atom": -0.064, "structure_is_from": "our own calculations"}, {"formula": "Bi", "share_of_atoms": 0.333}], "energy_above_that_mixture_meV_per_atom": 98}, "notes_on_the_results": {"notes": ["The crystal's relaxation began in space group P-1 with 6 atoms in the primitive cell, and ended within 0.03 Å of the higher symmetry of space group C2/m.", "The formation energy is relative to grey Sn, rhombohedral Bi and black P (measured enthalpies usually start from red P or else from white P, which lies higher).", "No moments survive from a start with parallel spins."], "on_the_method": {"known_error": "On compounds with a large volume per atom in our tests, it missed measured formation enthalpies by 0.06 eV per atom and volumes by 1.7% on average. Its competing phases and elements may have used any of our builds. Put on one zero, their energies agreed within 0.13 meV per atom in nine of ten, but about one magnetic run in fifty ended in another state."}}, "run_times": {"relaxation_and_ground_state": ["The learned potential PET-MAD, first guess at the structure, which DFT may not use (6 atoms): 16 s on 4 vCPUs (AMD EPYC).", "r²SCAN+rVV10 single point, 2 runs (6 atoms): 12 s (70 k-points, spin-polarised) and 15 s (216 k-points, light settings) on 4 vCPUs (AMD EPYC).", "r²SCAN+rVV10 single point (6 atoms, 216 k-points, spin-polarised, light settings): 10 s on 16 vCPUs (AMD EPYC).", "r²SCAN+rVV10 relaxation, 2 runs (6 atoms, 9 steps): 20 s (280 k-points) and 43 s (640 k-points) on 16 vCPUs (AMD EPYC).", "r²SCAN+rVV10 single point with band energies (6 atoms, 288 k-points, bands at 734 k-points): 13 s on 16 vCPUs (AMD EPYC).", "r²SCAN+rVV10 single point with density of states (6 atoms, 144 k-points, 1,152-point k-mesh for the density of states): 12 s on 16 vCPUs (AMD EPYC).", "r²SCAN+rVV10+SOC single point with density of states (6 atoms, 144 k-points, 1,152-point k-mesh for the density of states): 36 s on 16 vCPUs (AMD EPYC).", "Together these used 39 vCPU-minutes."]}}